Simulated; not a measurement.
{"formula": "Zr", "space_group": "P6/mmm", "property": "Raman spectrum", "method": {"name": "harmonic modes at Γ, from force constants by perturbation theory in r²SCAN", "program": "The DFT code, with our own scripts for the modes and their symmetries", "known_error": "In our tests on 8 metals, half of 23 measured Raman lines were met within 2.1%, but three were 13 to 15% off."}, "notes": ["The lines' areas aren't calculated.", "The k-points can move a metal's low modes far: in our tests a denser mesh raised one by half in one metal, and made a large imaginary one real in another."], "caution": "Some of these results are doubtful; see the notes after them.", "structure": {"cell": {"a": 5.039, "c": 3.157}, "sites": [["Zr", "1a", 0, 0, 0], ["Zr", "2d", "1/3", "2/3", 0.5]], "relaxed_in": "r²SCAN", "starting_structure": "a calculated one from the Materials Cloud three-dimensional crystals database, as copied in the data set Massive Atomic Diversity"}, "values": {"lines_allowed_by_symmetry": 1, "strongest_line_cm-1": 137, "strongest_line_percent_of_area": null, "strongest_line_efficiency_1e-9_per_cm_per_sr": null, "total_efficiency_1e-9_per_cm_per_sr": null, "lines": [{"frequency_cm-1": 137, "symmetry": "E2g"}], "optical_modes_by_where_symmetry_allows_them": {"Raman": "E2g", "infrared": "A2u + E1u", "neither Raman nor infrared": "B1g"}}, "ground_state": {"method": "r²SCAN", "program": "dft", "energy_above_hull_meV_per_atom": 0, "magnetic_order": "none"}, "notes_on_the_results": {"notes": ["In r²SCAN the crystal has no gap, so any laser would be in resonance.", "A separate calculation of its harmonic spectrum, by frozen waves, found no imaginary mode at its own wavevectors."]}, "run_times": {"this_property": ["r²SCAN DFPT Γ-point phonons with their ground state (3 atoms, 3,549 k-points): 1.7 min on 16 vCPUs (AMD EPYC)."]}}